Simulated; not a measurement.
{"formula": "AgBiCu2F8", "space_group": "I422", "property": "electric field gradients and quadrupole couplings", "method": {"name": "r²SCAN+U (U = 3 eV on Cu)", "program": "dft", "known_error": "In our tests on 74 crystals, none a known magnet or with a U, 83 quadrupole couplings lay typically 10% from the measured ones, but small ones can be far off, and in four salts with nearly degenerate d orbitals Fe's Mössbauer splittings were mostly 1.6 to 3 times too large."}, "notes": ["The gradients are for atoms at rest. Vzz is the tensor's principal value of largest size. A coupling is the size of eQVzz/h, for the isotope's tabulated quadrupole moment Q (Stone, IAEA, INDC(NDS)-0833, 2021, and for Bi arXiv:2503.19488). The gradients are calculated with harder PAW data than usual, which can change the gradients at elements other than Bi by about a tenth.", "Spin–orbit coupling is left out, which can move the gradients at and beside Bi. In our tests it moved some heavy elements' by next to nothing, and Bi's in Bi₂Se₃ by over half.", "The gradients are those of the magnetic state, whose order, uneven filling of the orbitals or slight distortion can give a site a gradient or an asymmetry that the structure's symmetry forbids. Where it makes a site's atoms differ, the largest is given. An NQR line leaves out the hyperfine field of that order, which would split it.", "The remaining notes are on the crystal's structure and ground state.", "In our tests on five chlorides and bromides, the gap in r²SCAN with a U was up to 1.5 eV too narrow. We have tested no fluoride, whose gap may be several eV too narrow.", "With spin–orbit coupling a gap in r²SCAN+U is usually too narrow, so it needn't be nearer the real one than the gap without.", "r²SCAN+U can choose the wrong magnetic order, or give one to a crystal that really has none.", "Where Cu is beyond divalent, the gap and the moments can be false: r²SCAN with a U gave both to LaCuO₃, whose films are paramagnetic metals (Wang et al., arXiv:2504.07369, 2025)."], "caution": "The crystal's structure or ground state is in some doubt; see the notes after the results.", "structure": {"cell": {"a": 5.541, "c": 10.499}, "sites": [["Ag", "2a", 0, 0, 0], ["Bi", "2b", 0, 0, 0.5], ["Cu", "4d", 0, 0.5, 0.25], ["F", "16k", 0.1632, 0.3134, 0.6253]], "relaxed_in": "r²SCAN+U (U = 3 eV on Cu)", "starting_structure": "a calculated one, made by putting other elements into a structure from the Materials Project or the Crystallography Open Database and relaxing it with the learned potential PET-OMat"}, "values": {"sites": {"Ag": {"Vzz_1e21_V_per_m2": 2.56, "asymmetry": 0.0}, "Bi": {"Vzz_1e21_V_per_m2": 0.41, "asymmetry": 0.0, "Vzz_axis": "along c", "isotope": "209Bi", "quadrupole_coupling_size_MHz": 4.19, "highest_NQR_line_MHz": 0.698}, "Cu": {"Vzz_1e21_V_per_m2": -16.1, "asymmetry": 0.05, "isotope": "63Cu", "quadrupole_coupling_size_MHz": 85.8, "highest_NQR_line_MHz": 42.9}, "F": {"Vzz_1e21_V_per_m2": 8.4, "asymmetry": 0.68}}}, "ground_state": {"method": "r²SCAN+U", "program": "dft", "energy_above_hull_meV_per_atom": 5, "magnetic_order": "antiferromagnetic"}, "notes_on_the_results": {"notes": ["By Löwdin's projections, Bi's p orbital along the axis of Vzz holds 0.41 electrons, and the two across it 0.41 each on average. These counts move charge from anions to cations, so they compare only between sites with like neighbours, and to about 0.03 electron. In our tests an imbalance of under 0.2 electron followed the gradient poorly.", "The remaining notes are on the crystal's structure and ground state.", "The electrons with a U may settle in several states, and this is the lowest that a search found in this cell."]}, "run_times": {"this_property": ["r²SCAN+U single point with electric field gradients (24 atoms, 128 k-points, spin-polarised, 800 eV cutoff): 42 s on 16 vCPUs (AMD EPYC).", "r²SCAN+U single point (24 atoms, 128 k-points, spin-polarised): 45 s on 16 vCPUs (AMD EPYC).", "Together these used 23 vCPU-minutes."]}}